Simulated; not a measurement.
{"formula": "Cs2PdSe8", "space_group": "I4_1/acd", "property": "relaxed structure and ground state", "method": {"name": "PBE", "program": "VASP 6.6.1", "in_general": "The crystal is relaxed with density functional theory in VASP, a plane-wave PAW code, using PBE, a GGA functional, with spin. DFT starts from a learned potential's guess (PET-MAD or PET-OMat) where that lies near the starting structure, and from the starting structure too where the guess goes far. A few collinear magnetic orders are tried wherever a moment survives, and the relaxation keeps the starting symmetry unless such an order lowers it. All this is at 0 K, for perfectly ordered crystals, without zero-point energy, spin–orbit coupling, a Hubbard U or long-range dispersion forces. VASP gives the energies, forces and stresses, and our own optimiser moves the atoms and the cell, with the stress corrected for the finite cutoff."}, "values": {"volume_Å3_per_atom": 36.47, "density_g_per_cm3": 4.16, "formation_energy_eV_per_atom": -0.519, "band_gap_eV": 1.23, "least_direct_gap_eV": 1.23, "magnetic_order": "none"}, "structure": {"origin_choice": 2, "cell": {"a": 15.385, "c": 13.56}, "sites": [["Cs", "16f", 0.1147, 0.3647, 0.125], ["Pd", "8a", 0, 0.25, 0.375], ["Se", "32g", 0.0328, 0.0931, 0.8817], ["Se", "32g", 0.089, 0.0061, 0.3387]], "relaxed_in": "PBE", "starting_structure": "a calculated one from the Materials Project", "before_relaxation": {"space_group": "I4_1/acd", "origin_choice": 2, "cell": {"a": 15.221, "c": 13.165}, "sites": [["Cs", "16f", 0.1156, 0.3656, 0.125], ["Pd", "8a", 0, 0.25, 0.375], ["Se", "32g", 0.0289, 0.0917, 0.8841], ["Se", "32g", 0.0928, 0.0047, 0.3404]]}}, "notes_on_the_results": {"notes": ["Relaxed Cs₂PdSe₈: space group I4_1/acd, 44 atoms in the primitive cell, 36.47 Å³ per atom, 4.16 g/cm³", "Neighbours: Cs has 10 Se at 3.73 to 4.38 Å and 2 Pd at 4.21 Å [2 more Se at 4.71 Å]. Pd has 4 Se at 2.47 Å [PdSe₄ square]. Se1 has 1 Se at 2.38 Å, 1 Pd at 2.47 Å (Se–Se–Pd 112°) and 3 Cs (1 at 3.73, 1 at 3.76 and 1 at 4.06 Å). Se2 has 2 Se at 2.38 and 2.41 Å (107° apart) and 2 Cs at 3.85 and 4.38 Å.", "Formation energy: −0.519 eV per atom, from bcc Cs (space group Im-3m), fcc Pd (space group Fm-3m, ferromagnetic in PBE, unlike the real metal) and trigonal Se (space group P3_121).", "Magnetism: no moments survive from a start with parallel spins.", "Band gap (PBE): 1.23 eV, direct, at the zone-boundary point k = (1, 0, 0). Here k is in the reciprocal axes of the conventional cell."]}, "run_times": {"this_calculation": ["The learned potential PET-MAD, first guess at the structure, which DFT may not use (44 atoms): 11 s on 4 vCPUs (Intel Xeon).", "VASP, PBE single point (44 atoms, 4 k-points, spin-polarised, light settings): 6.0 min on 32 vCPUs (AMD EPYC).", "The learned potential PET-OMat, finite-difference Hessian to precondition DFT's relaxation, 3 runs (44 atoms): 10 to 12 s each on 4 vCPUs (AMD EPYC), summing to 33 s.", "VASP, PBE relaxation, 3 runs (44 atoms): from 15 min (4 k-points, 5 steps) to 33 min (3×3×3 k-mesh, 3 steps) on 32 vCPUs, summing to 64 min.", "VASP, PBE single point with band energies (44 atoms, 2×2×2 k-mesh, bands at 14 k-points): 20 min on 32 vCPUs (AMD EPYC).", "Together these used 48 vCPU-hours."]}}